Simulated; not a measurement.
{"formula": "CaSi7N10", "space_group": "Pc", "property": "spontaneous polarisation and its reversal", "method": {"name": "r²SCAN, by the Berry phase along a path from a relaxed non-polar structure, at 0 K", "program": "The DFT code, with our own scripts for that structure, the path, the branch and the barrier", "known_error": "No measurement tests this route's polarisation, but those of 22 ferroelectric phases were typically 28% from the measured ones in our tests."}, "notes": ["The polarisation by this route is the change from the reference, a non-polar structure halfway to the reversed crystal, on the one branch that the Berry phase follows over 7 points of a path from there to the crystal, which are interpolated and not relaxed. It is the charge that this route carries, and one that moves other atoms, or turns whole molecules, can give another size or the opposite sign.", "The components add as vectors along the cell's oblique axes, and so aren't projections.", "The reference was relaxed with its symmetry held, and is given with its own axes, origin and order of sites.", "The shifts of the crystal's sites run from the reference to the crystal, and are measured from the mean of the N atoms.", "The ideal field comes from the path's steepest slope of the energy against the polarisation, with the whole crystal turning over at once. Real crystals switch at far lower fields, by moving the walls between domains, if they don't break down first.", "Of six far references that were found, DFT was given only the two that a learned potential, PET-OMat, chose after relaxing each itself. No value here is the potential's.", "References were sought only in the crystal's primitive cell. An antipolar order that needs a larger cell wasn't tried, and could lie far lower, even below the crystal.", "The remaining notes are on the crystal's structure and ground state.", "The gap in r²SCAN is typically 20 to 30% too narrow, by our tests."], "caution": "Some of these results are doubtful; see the notes after them.", "structure": {"cell": {"a": 6.811, "b": 6.754, "c": 9.602, "beta": 105.55}, "sites": [["Ca", "2a", -0.0026, 0.0087, -0.0032], ["Si", "2a", 0.0594, 0.3735, 0.3113], ["Si", "2a", 0.246, 0.369, 0.63], ["Si", "2a", 0.3701, 0.0238, 0.2949], ["Si", "2a", 0.4254, 0.371, 0.9337], ["Si", "2a", 0.5564, 0.0251, 0.6047], ["Si", "2a", 0.6133, 0.3791, 0.238], ["Si", "2a", 0.7995, 0.3963, 0.5471], ["N", "2a", 0.0244, 0.3765, 0.4896], ["N", "2a", 0.1563, 0.1502, 0.288], ["N", "2a", 0.2079, 0.4214, 0.7975], ["N", "2a", 0.3408, 0.1339, 0.6449], ["N", "2a", 0.413, 0.4613, 0.098], ["N", "2a", 0.4565, 0.1182, 0.95], ["N", "2a", 0.5868, 0.1298, 0.2555], ["N", "2a", 0.6231, 0.4979, 0.397], ["N", "2a", 0.7522, 0.1641, 0.5928], ["N", "2a", 0.8312, 0.4229, 0.1831]], "relaxed_in": "r²SCAN", "starting_structure": "a calculated one from the Materials Project"}, "values": {"spontaneous_polarisation_μC_per_cm2": null, "switching_barrier_upper_bound_meV_per_atom": 274, "polar_well_depth_upper_bound_meV_per_atom": 236, "ideal_switching_field_upper_bound_MV_per_cm": 139, "polarisation_by_this_route_μC_per_cm2": 80.5, "its_components_along_the_axes_μC_per_cm2": {"a": -71.2, "c": -61.3}, "quanta_between_branches_μC_per_cm2": {"a": 25.6, "c": 36.1}, "shifts_along_the_polarisation_Å": {"Ca": -0.18, "Si1": 0.06, "Si2": 0.74, "Si3": 0.17, "Si4": 0.48, "Si5": 0.27, "Si6": 0.17, "Si7": 0.9, "N1": -0.26, "N2": 0.22, "N3": -0.38, "N4": 0.2, "N5": -0.02, "N6": 0.25, "N7": 0.23, "N8": -0.53, "N9": 0.4, "N10": -0.11}, "reference_band_gap_eV": 4.3, "reference_energy_above_the_crystal_meV_per_atom": 236, "reference_structure": {"space_group": "P2/c", "cell": {"a": 6.731, "b": 6.899, "c": 9.743, "beta": 108.75}, "sites": [["Ca", "2e", 0, 0.0098, 0.25], ["Si", "2f", 0.5, 0.6557, 0.25], ["Si", "4g", 0.0747, 0.3682, 0.0989], ["Si", "4g", 0.3526, 0.377, 0.4686], ["Si", "4g", 0.4028, 0.031, 0.089], ["N", "2e", 0, 0.3615, 0.25], ["N", "2f", 0.5, 0.899, 0.25], ["N", "4g", 0.1654, 0.4069, 0.5514], ["N", "4g", 0.1958, 0.1611, 0.0847], ["N", "4g", 0.3754, 0.1334, 0.4431], ["N", "4g", 0.4215, 0.4435, 0.876]]}}, "ground_state": {"method": "r²SCAN", "program": "dft", "energy_above_hull_meV_per_atom": 54, "magnetic_order": "none"}, "notes_on_the_results": {"notes": ["The polarisation is given as this route's and not as the crystal's, since the route breaks covalent bonds of N, and so doesn't show that a field could reverse the crystal.", "The path has a hump, 58% of the way from the crystal to the reference. It may be far smaller or absent on a better path, and another route could be easier. Without the hump, the barrier would be the reference's own height.", "The path has a gap at every point that was calculated.", "Another reference, in space group P2/c, lies 254 meV per atom above the crystal. Its unrelaxed path's barrier is 383 meV per atom. By that route the polarisation would be 84.9 μC/cm² along [1 0 −0.06], since other atoms end in other places, and so more or less charge is carried across the crystal.", "The search went on to far references, which take a large shear, or a shift of over 1.2 Å for some atom or 0.56 Å as a root mean square. Their paths' values are printed only for comparison, since a real crystal may well not switch by so long a route.", "A far one, in space group P2/c, lies 508 meV per atom above the crystal. Its unrelaxed path's barrier is 1111 meV per atom, and it carries 80.2 μC/cm².", "A far one, in space group P2/c, lies 837 meV per atom above the crystal. It gives no polarisation, since it has no gap, or one under 0.15 eV, in r²SCAN (whose gaps are usually too narrow)."]}, "run_times": {"this_property": ["r²SCAN relaxation, 7 runs (36 atoms): from 9 s (24 k-points, 2 steps) to 33 s (24 k-points, 14 steps) on 16 vCPUs (AMD EPYC), summing to 2.4 min.", "r²SCAN single point, 4 runs (36 atoms): from 14 s (90 k-points) to 30 s (200 k-points) on 16 vCPUs (AMD EPYC), summing to 77 s.", "r²SCAN single point with band energies, 7 runs (36 atoms, 24 k-points): from 9 s (bands at 15 k-points) to 20 s (bands at 74 k-points) on 16 vCPUs (AMD EPYC), summing to 1.7 min.", "r²SCAN single point with Berry-phase polarisation, 31 runs (36 atoms): from 9 s (48 k-points) to 28 s (100 k-points) on 16 vCPUs (AMD EPYC), summing to 8.8 min.", "The learned potential PET-OMat, screening of polarisation-switching paths (36 atoms, 6 paths): 2.0 min on 4 vCPUs (AMD EPYC).", "Together these used 3.9 vCPU-hours."]}}